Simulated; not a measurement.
{"formula": "ZnO", "space_group": "F-43m", "property": "Seebeck coefficient against doping and temperature", "of": {"carriers": "holes"}, "method": {"name": "Boltzmann equation at a constant relaxation time, on HSE06's bands with spin–orbit coupling, as our own script fitted them to its levels and r²SCAN's", "program": "The DFT code and BoltzTraP2 26.3.1"}, "notes": ["BoltzTraP2 interpolated the bands from 117 k-points that symmetry leaves distinct, and misses further points near the edges by about 1 meV.", "Each mass is that of one parabolic band with as many holes and the same conductivity or Seebeck coefficient.", "While one sign of carrier conducts, the coefficient depends on how the relaxation time changes with energy, and not on its length. The second set of values has scattering in proportion to the density of states, which in doped crystals missed measurements by more, nearly always falling short, and sometimes had the wrong sign.", "Doping only moves the Fermi level in the static crystal's bands, which is crude at 10²¹ per cm³. Phonon drag and polarons are left out, and whether the crystal can be so doped or so heated isn't calculated.", "The remaining notes are on the crystal's structure and ground state.", "A real form can lie above another if it is made at high pressure or temperature. DFT can also misrank two forms, as r²SCAN puts rutile above anatase, and hcp Co above bcc.", "The gap of an oxide of Zn, Cd, In or tetravalent Sn in r²SCAN is often half the real one."], "caution": "Some of these results are doubtful; see the notes after them.", "values": {"net_doping_per_cm3": [1e+18, 1e+19, 1e+20, 1e+21], "seebeck_coefficient_microvolt_per_K": {"300 K": [665, 467, 273, 105], "600 K": [756, 558, 360, 174], "900 K": [809, 610, 413, 221]}, "seebeck_coefficient_with_scattering_by_density_of_states_microvolt_per_K": {"300 K": [587, 392, 212, 75], "600 K": [701, 503, 308, 134], "900 K": [757, 559, 362, 176]}, "conductivity_over_relaxation_time_1e18_per_ohm_m_s": {"300 K": [0.018, 0.18, 1.8, 19], "600 K": [0.018, 0.18, 1.8, 18], "900 K": [0.018, 0.18, 1.8, 18]}, "fermi_level_below_the_valence_band_top_eV": {"300 K": [-0.12, -0.06, 0.0, 0.1], "600 K": [-0.31, -0.19, -0.07, 0.08], "900 K": [-0.52, -0.34, -0.16, 0.04]}, "conductivity_mass_in_electron_masses": {"300 K": [1.6, 1.6, 1.5, 1.5], "600 K": [1.5, 1.5, 1.5, 1.5], "900 K": [1.5, 1.5, 1.5, 1.5]}, "seebeck_mass_in_electron_masses": {"300 K": [3.8, 3.8, 3.8, 3.8], "600 K": [3.8, 3.8, 3.8, 3.8], "900 K": [3.8, 3.8, 3.8, 3.8]}, "highest_power_factor_over_relaxation_time_1e10_W_per_m_K2_s": {"300 K": 21, "600 K": 56, "900 K": 90}, "doping_at_that_power_factor_per_cm3": {"300 K": 7e+20, "600 K": 1e+21, "900 K": 1e+21}, "seebeck_coefficient_at_that_power_factor_microvolt_per_K": {"300 K": 131, "600 K": 174, "900 K": 221}, "gap_of_these_bands_eV": 2.39}, "structure": {"cell": {"a": 4.553}, "sites": [["Zn", "4a", 0, 0, 0], ["O", "4c", 0.25, 0.25, 0.25]], "relaxed_in": "r²SCAN", "starting_structure": "a calculated one from the Materials Project"}, "ground_state": {"method": "r²SCAN", "program": "dft", "energy_above_hull_meV_per_atom": 9, "magnetic_order": "none"}, "notes_on_the_results": {"notes": ["The bands are r²SCAN's, corrected by a fit to HSE06's own levels at 68 k-points. Near the edges the fit misses a point that is left out of it by about 2 meV, on average.", "The bands have a gap of 2.39 eV, against a gap of 1.10 eV in r²SCAN with spin–orbit coupling.", "Within 0.3 eV of their top, the valence bands have maxima at Γ (one valley) and at Γ (one valley, shared by 2 bands, 0.02 eV lower).", "The highest power factor is sought among the dopings of 10¹⁷ to 10²¹ per cm³ that give the coefficient the carriers' own sign, and leave the Fermi level within 0.5 eV of the gap. At 600 and 900 K it is still rising at one of those limits.", "The remaining notes are on the crystal's structure and ground state.", "The crystal lies 9 meV per atom above another structure of this formula, a measured one (COD 2300450) in space group P6_3mc."], "on_the_method": {"known_error": "In our only tests with gaps over 1 eV in r²SCAN, on three oxides and TiCoSb, whose gaps reach 2.2 eV, it fell short of all 14 measured coefficients, typically by a third."}}, "run_times": {"this_property": ["r²SCAN+SOC single point with band energies, 6 runs (2 atoms, 7×7×7 k-mesh): from 5 s (bands at 54 k-points) to 14 s (bands at 72 k-points) on 4 vCPUs, summing to 53 s.", "Gaussian-process model of a hybrid's correction to the bands, 3 runs: 1 to 2 s each on 4 vCPUs (AMD EPYC), summing to 5 s.", "HSE06+SOC single point with band energies, 2 runs (2 atoms, 7×7×7 k-mesh, light settings): 15 s (bands at 20 k-points) and 21 s (bands at 28 k-points) on 16 vCPUs (AMD EPYC).", "BoltzTraP2, band interpolation and Boltzmann transport (2 atoms, 8 bands, 117 irreducible k-points): 13 s on 4 vCPUs (AMD EPYC).", "BoltzTraP2, band interpolation and search for valleys (2 atoms, 8 bands, 117 irreducible k-points): 9 s on 4 vCPUs (AMD EPYC).", "Together these used 15 vCPU-minutes."]}}